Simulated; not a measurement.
{"formula": "YCu4Au", "space_group": "F-43m", "property": "orbital make-up of the electronic states", "method": {"name": "r²SCAN, with Löwdin's projections of the states", "program": "our DFT code", "known_error": "In our tests on 61 crystals, our DFT code and VASP agreed within 0.05 eV on a centre and 1 point on a share nine times in ten, but another choice of orbitals often changes a share by 10 to 60% of itself, and typically moves a centre by 0.1 eV, or by 0.3 for an early metal's d and 0.7 for a metal's p."}, "notes": ["Our DFT code projects the states on free atoms' orbitals, made orthogonal by Löwdin's method, and our own script averages over energy, so counts and shares are approximate.", "A shell's centre is the mean energy of the middle 80% of its filled states, over all its element's atoms, and its marks are the means around their 10% and 90% points. Its count includes its share of the bonds, so a formally empty shell has one too.", "Energies are from the Fermi level, and states are counted down to −12 eV, or −17 for Y 4d. A shell may have gaps between its marks, so its centre is a mean and needn't be a level. Weight in a distant band can pull a mark far out, and the centre too.", "Densities of states are of both spins, and are converged to about 5%, except beside narrow peaks and in dips. Those at the Fermi level are averaged over about 0.1 eV, so beside a steep edge they take in its tail.", "The d shell of Y is wide enough to take in part of the neighbours' states, so its weight in the filled states and at the Fermi level can be too high.", "These states are calculated without spin–orbit coupling, which would split Au 5d."], "caution": "Some of these results are doubtful; see the notes after them.", "structure": {"cell": {"a": 7.068}, "sites": [["Y", "4a", 0, 0, 0], ["Cu", "16e", 0.624, 0.624, 0.624], ["Au", "4c", 0.25, 0.25, 0.25]], "relaxed_in": "r²SCAN", "starting_structure": "a calculated one from the Open Quantum Materials Database"}, "values": {"filled_shells": {"Y 4d": {"electrons_per_atom": 2.5, "centre_eV": -2.86, "lower_mark_eV": -5.9, "upper_mark_eV": -0.2}, "Cu 3d": {"electrons_per_atom": 9.8, "centre_eV": -3.03, "lower_mark_eV": -4.3, "upper_mark_eV": -2.1}, "Au 5d": {"electrons_per_atom": 9.6, "centre_eV": -4.83, "lower_mark_eV": -5.7, "upper_mark_eV": -2.8}}, "states_at_the_fermi_level_per_eV_per_atom": 0.55, "mean_states_per_eV_per_atom_in_ranges_from_the_fermi_level": {"−1.5 to 0 eV": 0.33, "−0.3 to 0 eV": 0.64, "0 to 0.3 eV": 0.37, "0 to 1.5 eV": 0.22}, "shares_at_the_fermi_level_percent": {"Y 4d": 30, "Cu 3d": 22, "Au 5d": 1, "the rest": 46}, "states_at_the_fermi_level_per_eV_per_atom_of_its_element": {"Y 4d": 1.0, "Cu 3d": 0.19, "Au 5d": 0.039}}, "ground_state": {"method": "r²SCAN", "program": "our DFT code", "energy_above_hull_meV_per_atom": 0, "magnetic_order": "none"}, "notes_on_the_results": {"notes": ["Within 1.5 eV of the Fermi level the density of states, per eV and atom and averaged over about 0.1 eV, is highest (0.67) at −0.20 eV. It stays above half of that from −0.47 to +0.68 eV. Unaveraged, it is under 0.002, as in a gap or a very light band, from about +1.28 to +1.48 eV.", "The rest of the states lies in shells that aren't named, such as most elements' outer s, or in no orbital, as between the atoms. At the Fermi level it is so large that the named shells are a poor description. Most metals' empty p shells aren't projected on, so their neighbours' counts and shares take in part of that weight."]}, "run_times": {"this_property": ["Our DFT code, r²SCAN single point with density of states (6 atoms, 9×9×9 k-mesh, 16×16×16 k-mesh for the density of states): 28 s on 4 vCPUs (AMD EPYC)."]}}